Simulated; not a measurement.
{"formula": "PbMn3(BO3)4", "space_group": "R32", "property": "relaxed structure and formation energy", "method": {"name": "r²SCAN+U (U = 1.7 eV on Mn)", "program": "our DFT code", "known_error": "On oxides and halides with a U in our tests, it missed measured formation enthalpies by 0.03 eV per atom and volumes by 1% on average. Its competing phases and elements may have used any of our builds. Put on one zero, their energies agreed within 0.13 meV per atom in nine of ten, but about one magnetic run in fifty ended in another state."}, "notes": ["A learned potential took the relaxation's first steps, and DFT finished it. No distortion of lower symmetry was looked for, except any that an order of spins or orbitals brings, so the crystal may be unstable against one.", "The values with spin–orbit coupling rest on a further run, with no atom moved and the spins started along c. All the others leave it out. In our tests on six compounds, our DFT code and VASP differed by 0.01 eV per atom on average in the coupling's effect on the formation energy.", "The hull is built from a list of measured and predicted phases of these elements, in the same method. Most of those were relaxed by a learned potential and then loosely by DFT, which in a few left the potential's cell as it was.", "The energies of the metals with a U, and of O₂, F₂ and Cl₂, each have a shift that is fitted to measured formation enthalpies.", "The states at the Fermi level are averaged over about 0.1 eV.", "A label such as B1 counts that element's sites, in the structure's order.", "The formation energy is relative to fcc Pb, Mn's fitted energy, α-rhombohedral B and O₂'s fitted energy.", "Our list of phases has no other structure of this formula, so none was compared.", "r²SCAN+U can choose the wrong magnetic order, or give one to a crystal that really has none."], "caution": "Some of these results are doubtful; see the notes after them.", "values": {"formation_energy_eV_per_atom": -2.223, "energy_above_hull_meV_per_atom": 64, "band_gap_eV": 0.0, "states_at_fermi_level_per_eV_per_atom": 0.16, "unenhanced_sommerfeld_coefficient_mJ_per_K2_per_mol_of_atoms": 0.37, "density_g_per_cm3": 4.97, "volume_Å3_per_atom": 10.15, "magnetic_order": "ferromagnetic", "kind_of_order_is_decided_in_this_method": false, "net_moment_μB_per_formula_unit": 11.0, "formation_energy_with_spin_orbit_eV_per_atom": -2.206, "band_gap_with_spin_orbit_eV": 0.0, "states_at_fermi_level_with_spin_orbit_per_eV_per_atom": 0.16, "dimensions_of_bonding": 3, "is_polar": false, "nearest_neighbours_Å": {"B–O": 1.36, "Mn–O": 1.9, "Pb–O": 2.49}, "neighbours": {"Pb": "6 O at 2.49 Å [distorted PbO₆ trigonal prism]", "Mn": "6 O (2 at 1.90, 2 at 2.03 and 2 at 2.05 Å) [MnO₆ octahedron, angles 77 to 96°]", "B1 and B2": "3 O at 1.36 to 1.40 Å", "O1 and O2": "1 B at 1.38 to 1.40 Å and 2 Mn at 2.03 to 2.05 Å", "O3": "1 B at 1.36 Å, 1 Mn at 1.90 Å (B–O–Mn 138°) and 1 Pb at 2.49 Å"}, "shortest_distances_of_other_pairs_Å": {"Mn–Mn": 3.2, "Pb–Mn": 3.8}, "lowest_mixture_of_other_formulas": [{"formula": "PbB4O7", "space_group": "Pmn2_1", "share_of_atoms": 0.56, "formation_energy_eV_per_atom": -2.51, "structure_is_from": "the Materials Project"}, {"formula": "Mn7BO12", "space_group": "I4_1/acd", "share_of_atoms": 0.267, "formation_energy_eV_per_atom": -2.103, "structure_is_by_analogy": true}, {"formula": "MnO2", "space_group": "P4_2/mnm", "share_of_atoms": 0.09, "formation_energy_eV_per_atom": -1.836, "structure_is_from": "the Materials Project"}, {"formula": "PbMn8O16", "space_group": "P1", "share_of_atoms": 0.083, "formation_energy_eV_per_atom": -1.86, "structure_is_from": "the Materials Project"}], "energy_above_that_mixture_meV_per_atom": 64}, "structure": {"cell": {"a": 9.564, "c": 7.689}, "sites": [["Pb", "3a", 0, 0, 0], ["Mn", "9d", 0.5506, 0, 0], ["B", "3b", 0, 0, 0.5], ["B", "9e", 0.4442, 0, 0.5], ["O", "9e", 0.5906, 0, 0.5], ["O", "9e", 0.8558, 0, 0.5], ["O", "18f", 0.0268, 0.2177, 0.1983]], "relaxed_in": "r²SCAN+U (U = 1.7 eV on Mn)", "before_relaxation": {"source": "a calculated one from the Alexandria database", "space_group": "R32", "cell": {"a": 9.693, "c": 7.848}, "sites": [["Pb", "3a", 0, 0, 0], ["Mn", "9d", 0.5497, 0, 0], ["B", "3b", 0, 0, 0.5], ["B", "9e", 0.4456, 0, 0.5], ["O", "9e", 0.5908, 0, 0.5], ["O", "9e", 0.8569, 0, 0.5], ["O", "18f", 0.0245, 0.2155, 0.1964]]}}, "notes_on_the_results": {"notes": ["Through its 6 O, Pb shares corners with 6 Mn and 6 B. Through its 6 O, Mn shares edges with 2 Mn, and corners with 2 Pb and 6 B. Through its 3 O, B1 shares corners with 6 Mn. Through its 3 O, B2 shares corners with 2 Pb and 4 Mn.", "The magnetic order is undecided, since the lowest states are too close to rank with confidence.", "Occupations of the d shells' natural orbitals, out of 1 for each spin, with U = 1.7 eV on Mn: Mn, majority 0.99 × 3, 0.82, 0.53 and minority 0.22, 0.18, 0.07 × 3.", "The electrons with a U may settle in several states, and this is the lowest that a search found in this cell.", "The crystal comes out as a metal with its U, which suits insulators: a U favours moments, and an order of charges or orbitals that would open a gap can be missed."]}, "run_times": {"relaxation_and_ground_state": ["The learned potential PET-OMat, first guess at the structure, which DFT may not use (20 atoms): 10 s on 4 vCPUs (AMD EPYC).", "Our DFT code, r²SCAN+U single point, 4 runs (20 atoms, spin-polarised): from 16 s (3×3×3 k-mesh, light settings) to 30 s (54 k-points) on 4 vCPUs (Intel Xeon), summing to 89 s.", "Our DFT code, r²SCAN+U single point, 18 runs (spin-polarised): from 12 s (40 atoms, 80 k-points, light settings) to 3.2 min (40 atoms, 256 k-points) on 16 vCPUs (Intel Xeon), summing to 16 min.", "Our DFT code, r²SCAN+U search for the lowest filling of the orbitals, 3 runs (spin-polarised, light settings): from 24 s (20 atoms, 3×3×3 k-mesh) to 98 s (40 atoms, 9 k-points) on 4 vCPUs (Intel Xeon), summing to 2.5 min.", "Our DFT code, r²SCAN+U relaxation, 6 runs (spin-polarised): from 44 s (20 atoms, 176 k-points, 6 steps) to 12 min (40 atoms, 108 k-points, 27 steps) on 16 vCPUs (Intel Xeon), summing to 24 min.", "Our DFT code, r²SCAN+U single point with band energies, 3 runs (20 atoms, 8×8×8 k-mesh, spin-polarised): from 31 s (bands at 19 k-points) to 65 s (bands at 164 k-points) on 16 vCPUs (Intel Xeon), summing to 2.1 min.", "Our DFT code, r²SCAN+U single point with density of states (20 atoms, 100 k-points, 800-point k-mesh for the density of states, spin-polarised): 30 s on 16 vCPUs (Intel Xeon).", "Our DFT code, r²SCAN+U+SOC single point with density of states (20 atoms, 100 k-points, 800-point k-mesh for the density of states): 1.9 min on 16 vCPUs (Intel Xeon).", "Together these used 12 vCPU-hours."]}}